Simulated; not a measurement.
{"formula": "TaFe4Al", "space_group": "F-43m", "property": "orbital make-up of the electronic states", "method": {"name": "r²SCAN, with Löwdin's projections of the states", "program": "our DFT code", "known_error": "In our tests on 61 crystals, our DFT code and VASP agreed within 0.05 eV on a centre and 1 point on a share nine times in ten, but another choice of orbitals often changes a share by 10 to 60% of itself, and typically moves a centre by 0.1 eV, or by 0.3 for an early metal's d and 0.7 for a metal's p."}, "notes": ["Our DFT code projects the states on free atoms' orbitals, made orthogonal by Löwdin's method, and our own script averages over energy, so counts and shares are approximate.", "A shell's centre is the mean energy of the middle 80% of its filled states, over all its element's atoms, and its marks are the means around their 10% and 90% points. Its count includes its share of the bonds, so a formally empty shell has one too.", "Energies are from the Fermi level, and states are counted down to −12 eV, or −17 for Ta 5d and Al 3p. A shell may have gaps between its marks, so its centre is a mean and needn't be a level. Weight in a distant band can pull a mark far out, and the centre too.", "Densities of states are of both spins, and are converged to about 5%, except beside narrow peaks and in dips. Those at the Fermi level are averaged over about 0.1 eV, so beside a steep edge they take in its tail.", "The rest of the states lies in shells that aren't named, such as most elements' outer s, or in no orbital, as between the atoms. Most metals' empty p shells aren't projected on, so their neighbours' counts and shares take in part of that weight.", "These states are calculated without spin–orbit coupling, which would split Ta 5d.", "The remaining notes are on the crystal's structure and ground state.", "r²SCAN puts the magnetic metals Cr, Fe and Co too low in energy beside many of their compounds, so one that has been made can seem unstable, most of all where that element is among its competing phases.", "The magnetic orders were compared without spin–orbit coupling, which is strong on Ta, and can change which is lowest.", "r²SCAN can give a metal moments that are too large, or that the real one lacks, and can choose the wrong order."], "values": {"filled_shells": {"Ta 5d": {"electrons_per_atom": 4.1, "centre_eV": -2.77, "lower_mark_eV": -5.3, "upper_mark_eV": -0.8}, "Fe 3d": {"electrons_per_atom": 6.8, "centre_eV": -2.57, "lower_mark_eV": -4.6, "upper_mark_eV": -0.9}, "Al 3p": {"electrons_per_atom": 2.6, "centre_eV": -3.81, "lower_mark_eV": -6.4, "upper_mark_eV": -1.1}}, "states_at_the_fermi_level_per_eV_per_atom": 0.52, "mean_states_per_eV_per_atom_in_ranges_from_the_fermi_level": {"−1.5 to 0 eV": 0.94, "−0.3 to 0 eV": 0.41, "0 to 0.3 eV": 0.55, "0 to 1.5 eV": 0.71}, "shares_at_the_fermi_level_percent": {"Fe 3d": 71, "Ta 5d": 10, "Al 3p": 7, "the rest": 12}, "states_at_the_fermi_level_per_eV_per_atom_of_its_element": {"Ta 5d": 0.32, "Fe 3d": 0.55, "Al 3p": 0.21}}, "structure": {"cell": {"a": 6.76}, "sites": [["Ta", "4a", 0, 0, 0], ["Fe", "16e", 0.6246, 0.6246, 0.6246], ["Al", "4c", 0.25, 0.25, 0.25]], "relaxed_in": "r²SCAN", "starting_structure": "a calculated one from the Alexandria database"}, "ground_state": {"method": "r²SCAN", "program": "our DFT code", "energy_above_hull_meV_per_atom": 47, "magnetic_order": "ferrimagnetic"}, "notes_on_the_results": {"notes": ["Within 1.5 eV of the Fermi level the density of states, per eV and atom and averaged over about 0.1 eV, is highest (1.89) at the lower end of that range. Within 1.5 eV of the Fermi level it is lowest (0.32) at −0.20 eV."]}, "run_times": {"this_property": ["Our DFT code, r²SCAN single point with density of states (6 atoms, 9×9×9 k-mesh, 17×17×17 k-mesh for the density of states, spin-polarised): 59 s on 4 vCPUs (AMD EPYC)."]}}